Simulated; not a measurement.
{"formula": "TmTaO4", "space_group": "P2/c", "property": "surface energy and band edges", "of": {"face": "(0 1 0)", "termination": "2 O, with Tm at 0.83 Å beneath it as cut"}, "method": {"name": "r²SCAN on a slab, with HSE06 for the band edges that are marked so", "program": "our DFT code", "known_error": "In our tests on ten faces, ionisation energies were on average 0.4 eV off in HSE06 and 0.8 in r²SCAN, and up to 1.1 and 1.7 too low (MgO), and seven faces' affinities 0.3 and 0.4 eV off on average, and up to 0.9 and 1.2; the surface energy is untested."}, "notes": ["The cut breaks 15.2 Tm–O (2.31 Å) bonds per nm², for the two new faces together.", "The band edges leave out the 4f levels of Tm, which may really lie in the gap and set the ionisation energy or the affinity.", "The slab is bare and stoichiometric. A learned potential (PET-OMat) chose its cut and starting positions, from which r²SCAN relaxed it, with its middle held. A reconstruction may have been missed.", "The values leave out spin–orbit coupling.", "The remaining notes are on the crystal's structure and ground state.", "Tm is calculated as trivalent, with its 4f electrons held in the core, so their moment and levels are left out. Its PAW file is pslibrary's, regenerated with an added f projector that was set by agreement with VASP.", "Tm's empty 4f level may really lie below the conduction band, and narrow the gap.", "The gap in r²SCAN is usually too narrow, unless a real 4f level lies inside it.", "The ground state's values with spin–orbit coupling are our DFT code's without it, plus the changes that VASP finds in r²SCAN, since our DFT code can't add it with our PAW files that hold 4f electrons in the core."], "values": {"surface_energy_J_per_m2": 0.85, "ionisation_energy_eV": 8.07, "electron_affinity_eV": 3.46, "ionisation_energy_hse06_eV": 8.84, "electron_affinity_hse06_eV": 3.12, "gap_at_face_eV": 4.6, "tensile_surface_stress_averaged_over_directions_N_per_m": 1.6, "outer_atoms_move_out_from_slab_middle_A": {"O": -0.01}}, "structure": {"cell": {"a": 5.058, "b": 5.388, "c": 5.244, "beta": 96.21}, "sites": [["Tm", "2e", 0, 0.2339, 0.25], ["Ta", "2f", 0.5, 0.6988, 0.25], ["O", "4g", 0.2485, 0.0793, 0.5942], ["O", "4g", 0.2647, 0.437, 0.9923]], "relaxed_in": "r²SCAN", "starting_structure": "a calculated one from the Materials Project", "slab": {"atoms": 36, "thickness_A": 16.2, "surface_cell": {"a": 5.06, "b": 5.24, "gamma": 96.2}}}, "ground_state": {"method": "r²SCAN", "program": "our DFT code", "energy_above_hull_meV_per_atom": 0, "magnetic_order_without_4f_moments": "none"}, "run_times": {"this_property": ["The learned potential PET-OMat, first guess at the structure, which DFT may not use (12 atoms): 9 s on 4 vCPUs (Intel Xeon).", "The learned potential PET-OMat, screening and relaxations of candidate slabs, 3 runs (at most 128 atoms): from 1.9 min (1 face) to 5.5 min (12 faces) on 16 vCPUs, summing to 9.6 min.", "Our DFT code, r²SCAN relaxation in a fixed cell (24 atoms, 16 k-points, cell with vacuum, 6 steps): 29 s on 4 vCPUs (AMD EPYC 9R45).", "Our DFT code, r²SCAN relaxation in a fixed cell, 7 runs (cell with vacuum): from 13 s (24 atoms, 12 k-points, 9 steps) to 58 s (72 atoms, 8 k-points, 7 steps) on 16 vCPUs (AMD EPYC), summing to 3.5 min.", "Our DFT code, r²SCAN single point, 10 runs: from 4 s (12 atoms, 80 k-points) to 38 s (36 atoms, 16 k-points, cell with vacuum) on 4 vCPUs, summing to 3.1 min.", "Our DFT code, r²SCAN single point, 6 runs (cell with vacuum): from 13 s (48 atoms, 6 k-points) to 24 s (72 atoms, 8 k-points) on 16 vCPUs (AMD EPYC), summing to 1.8 min.", "Our DFT code, r²SCAN single point with band energies, 4 runs (cell with vacuum): from 22 s (36 atoms, 16 k-points, bands at 38 k-points) to 53 s (72 atoms, 8 k-points, bands at 22 k-points) on 16 vCPUs (AMD EPYC), summing to 2.5 min.", "Our DFT code, r²SCAN single point with band energies, 2 runs (12 atoms, bands at 1 k-point): 8 s (40 k-points) and 8 s (54 k-points) on 4 vCPUs (AMD EPYC).", "Our DFT code, HSE06 single point with band energies (12 atoms, 40 k-points, bands at 4 k-points): 61 s on 16 vCPUs (AMD EPYC).", "Our DFT code, HSE06 single point, 4 runs (cell with vacuum): from 1.8 min (24 atoms, 9 k-points) to 19 min (48 atoms, 6 k-points) on 16 vCPUs (AMD EPYC), summing to 31 min.", "Together these used 13 vCPU-hours.", "These runs were for 4 cuts of its faces together."]}}